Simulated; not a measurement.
{"formula": "PtAg3", "space_group": "Pm-3m", "property": "electric field gradients and quadrupole couplings", "method": {"name": "r²SCAN", "program": "dft", "known_error": "In our tests on 74 crystals, 83 quadrupole couplings of various elements lay typically 10% from the measured ones, and within 25% four times in five, though small ones can be far off."}, "notes": ["The gradients are for atoms at rest. Vzz is the tensor's principal value of largest size.", "Spin–orbit coupling is left out, which can move the gradients at and beside Pt. In our tests it moved some heavy elements' by next to nothing, and Bi's in Bi₂Se₃ by over half."], "caution": "The crystal's structure or ground state is in some doubt; see the notes after the results.", "structure": {"cell": {"a": 4.051}, "sites": [["Pt", "1a", 0, 0, 0], ["Ag", "3c", 0, 0.5, 0.5]], "relaxed_in": "r²SCAN", "starting_structure": "a calculated one from the Materials Project"}, "values": {"sites": {"Pt": {"Vzz_1e21_V_per_m2": 0.0}, "Ag": {"Vzz_1e21_V_per_m2": 5.19, "asymmetry": 0.0, "Vzz_axis": "along ⟨100⟩"}}}, "ground_state": {"method": "r²SCAN", "program": "dft", "energy_above_hull_meV_per_atom": 27, "magnetic_order": "none"}, "notes_on_the_results": {"notes": ["By Löwdin's projections, Ag's d orbitals hold 9.86 electrons, and dxy + dx²−y² − (dxz + dyz)/2 − dz² is −0.01, with z along the axis of Vzz. These counts move charge from anions to cations, so they compare only between sites with like neighbours, and to about 0.03 electron. A positive imbalance makes Vzz more positive, but uneven p orbitals, which aren't counted, often outweigh it.", "The remaining notes are on the crystal's structure and ground state.", "Learned potentials relaxed some other structures of this formula and put them higher, and DFT didn't calculate them, so one may still be lower."]}, "run_times": {"this_property": ["r²SCAN single point with electric field gradients, 2 runs (4 atoms): 11 s (5,488 k-points) and 13 s (16,384 k-points) on 4 vCPUs (AMD EPYC).", "r²SCAN single point (4 atoms, 3,456 k-points): 6 s on 4 vCPUs (AMD EPYC).", "Together these used 2.0 vCPU-minutes."]}}